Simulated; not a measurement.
{"formula": "Ca2Mn(BO3)2", "space_group": "C2/m", "property": "magnetocrystalline anisotropy and orbital moments", "method": {"name": "r²SCAN with spin–orbit coupling, in the projected form, by second variation", "program": "dft", "known_error": "On insulators with first-row d³ or high-spin d⁵ ions in our tests, it missed the measured anisotropy by up to 0.35 meV per magnetic atom. On eight of those in the DFT code, second variation missed by up to 0.13 meV, which was half of that crystal's measured value, and gave the wrong sign for one with a tiny anisotropy. r²SCAN has no unique form for spins that can tilt. On 60 random magnets with small cells, in the DFT code but with older PAW data and coarser k-meshes, the spin–orbit part in its multicollinear form, which we trust less, differed from the projected form's by a median of 21%, and had the other sign for 6. In the projected form, second variation came within 10% of self-consistent runs for 56 of the 58 of those that had both."}, "notes": ["These values belong to the calculated collinear order, which may well not be the real one, and another order would have others.", "In the calculated order, spins are opposed in half of the Mn–Mn pairs at 5.08 Å and in all at 5.10 Å. The real crystal's pattern can be another.", "Spin–orbit coupling is added to the collinear state by second variation. In r²SCAN the spin moments within atomic spheres are Mn ±4.20 μB. This calculation leaves out the U, so its moments and gap differ from the ground state's. Without spin–orbit coupling, and on a rough k-mesh, the gap is about 2.9 eV.", "The anisotropy is for 0 K, and includes the dipolar energy. We haven't tested the orbital moments against measurements.", "The remaining notes are on the crystal's structure and ground state.", "In our tests on oxides of divalent Mn or Ni, the gap in r²SCAN with a U was mostly too narrow, by up to 1.8 eV.", "r²SCAN+U can choose the wrong magnetic order, or give one to a crystal that really has none."], "caution": "Some of these results are doubtful; see the notes after them.", "structure": {"cell": {"a": 8.79, "b": 5.103, "c": 6.009, "beta": 118.14}, "sites": [["Ca", "4i", 0.2035, 0, 0.6822], ["Mn", "2a", 0, 0, 0], ["B", "4i", 0.4541, 0, 0.2471], ["O", "4i", 0.2789, 0, 0.1333], ["O", "8j", 0.0476, 0.2686, 0.3013]], "relaxed_in": "r²SCAN+U (U = 1.7 eV on Mn)", "starting_structure": "a calculated one from the Open Quantum Materials Database"}, "values": {"anisotropy_constant_MJ_per_m3": 0.0084, "anisotropy_energy_meV_per_magnetic_atom": 0.0063, "easy_axis": "[0.65 −0.02 1]", "hard_axis": "[0.22 1 −0.26]", "direction_is_clear_of_the_known_error": false, "orbital_moments_μB": {"spins along [0.65 −0.02 1]": {"Mn": 0.002}, "spins along [−0.61 1 0.79]": {"Mn": 0.002}}}, "ground_state": {"method": "r²SCAN+U", "program": "dft", "energy_above_hull_meV_per_atom": 24, "magnetic_order": "antiferromagnetic"}, "notes_on_the_results": {"notes": ["The easiest direction comes out as [0.65 −0.02 1]. Spins along [−0.61 1 0.79] cost 0.0063 meV per magnetic atom more, and along [0.22 1 −0.26], the hardest, 0.0545. The barrier between the first two is K = 0.0084 MJ/m³. K is less than semilocal functionals usually miss by in an insulator, so which direction is easier isn't settled. The order has less symmetry than the crystal, and this is for the domain whose spins are reversed by the shortest step along [110] and kept by that along [1 −1 0].", "In meV per magnetic atom, the energy along [−0.61 1 0.79] less that along [0.65 −0.02 1] is made of +0.0122 from spin–orbit coupling in second variation and −0.0059 from the dipolar fields between the atoms (without a sample's shape). Half the change in each element's spin–orbit energy is Ca +0.0003, Mn +0.0103, B +0.0002, O +0.0016. That splits what two elements cause together equally between them, and would add up to the first part if second order were exact.", "Orbital moments are means over a site's atoms, projected on orthogonalised (Löwdin) atomic orbitals, in second variation, and positive where parallel to the atom's spin.", "The dipolar part is summed over the spin density of the run without spin–orbit coupling. It leaves out each atom's field on itself, taking an atom to be all the points that lie nearest to it. With touching spheres as the atoms, it would be −0.0100 meV per magnetic atom, in place of −0.0059.", "In its projected form, r²SCAN sees the spin density only along the direction that is being tested, so a tilt of the spins away from that direction has no exchange field.", "The finest k-mesh has 384 points, with a smearing of 0.05 eV. The directions are compared by their free energies at that smearing. The PAW data and the cutoff, of 594 eV, are the defaults of the DFT code."]}, "run_times": {"this_property": ["r²SCAN single point (22 atoms, 48 k-points, spin-polarised): 25 s on 4 vCPUs (Intel Xeon).", "NumPy and SciPy, dipolar sum over the spin density: 13 s on 4 vCPUs (Intel Xeon).", "r²SCAN single point with force-theorem magnetic anisotropy, continued from the converged state, 2 runs (22 atoms, 48 k-points, spin-polarised): 99 s and 6.7 min (384-point k-mesh for the non-self-consistent bands) on 4 vCPUs (Intel Xeon).", "Together these used 36 vCPU-minutes."]}}